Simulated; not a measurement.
{"formula": "Nb6MoRu", "space_group": "Pm-3", "property": "plasma frequency and Fermi velocity", "method": {"name": "r²SCAN", "program": "The DFT code and BoltzTraP2 26.3.1", "known_error": "In our tests on 28 metals, its plasma frequencies missed the measured ones by 13% in the median and were mostly too high, most of all in the magnets Fe and FeSn, at 1.7 and 2.6 times the measured."}, "notes": ["BoltzTraP2 interpolated the bands from 589 irreducible k-points. The sums over the Fermi surface are at 300 K, without spin–orbit coupling. The plasma frequency is Drude's, unscreened. All electrons are taken to have one mean free path λ, which isn't calculated. Correlations that make electrons heavier are left out."], "caution": "The crystal's structure or ground state is in some doubt; see the notes after the results.", "values": {"plasma_frequency_eV": 3.86, "rms_fermi_velocity_1e5_m_per_s": 3.37, "resistivity_times_mean_free_path_1e-16_ohm_m2": 11.8}, "structure": {"cell": {"a": 5.175}, "sites": [["Nb", "6f", 0.2515, 0, 0.5], ["Mo", "1a", 0, 0, 0], ["Ru", "1b", 0.5, 0.5, 0.5]], "relaxed_in": "r²SCAN", "starting_structure": "a calculated one from the Alexandria database"}, "ground_state": {"method": "r²SCAN", "program": "dft", "energy_above_hull_meV_per_atom": 76, "magnetic_order": "none"}, "notes_on_the_results": {"notes": ["On their own k-mesh, these sums have 0.87 states per eV and atom at the Fermi level.", "The remaining notes are on the crystal's structure and ground state.", "The crystal lies 76 meV per atom above another structure of this formula, one from Alexandria in space group I4/mmm."]}, "run_times": {"this_property": ["r²SCAN single point with band energies, 2 runs (8 atoms, 432 k-points): 9 s (bands at 45 k-points) and 12 s (bands at 90 k-points) on 4 vCPUs (Intel Xeon).", "r²SCAN single point with band energies, 5 runs (8 atoms, 432 k-points): from 9 s to 13 s (both of those: bands at 320 k-points) on 16 vCPUs (Intel Xeon), summing to 54 s.", "BoltzTraP2, band interpolation and Boltzmann transport, 4 runs (8 atoms): from 3 s (6 bands, 45 irreducible k-points) to 7 s (7 bands, 589 irreducible k-points) on 4 vCPUs (AMD EPYC), summing to 17 s.", "Together these used 17 vCPU-minutes."]}}